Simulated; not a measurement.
{"formula": "Sr2Co(BO3)2", "space_group": "C2/m", "property": "band gap", "method": {"name": "HSE06, without phonons or spin–orbit coupling", "program": "dft", "known_error": "In our tests on 44 magnetic insulators of 3d metals, HSE06 missed the measured gap, mostly an edge of absorption, by 0.7 eV on average, and was usually too wide."}, "notes": ["Whether the gap is direct is judged in the zone of the magnetic cell, which is twice as large as the crystal's primitive cell and folds its bands.", "Excitations within a partly filled d shell can absorb light far below this gap.", "The remaining notes are on the crystal's structure and ground state.", "r²SCAN+U can choose the wrong magnetic order, or give one to a crystal that really has none."], "values": {"band_gap_eV": 4.67, "gap_type": "direct", "least_direct_gap_eV": 4.67, "sizes_of_the_largest_moments_within_atomic_spheres_μB": {"Co": 2.65}}, "measured": ["Measured: band gap 3.5 eV (powder, UV-vis diffuse reflectance)."], "structure": {"cell": {"a": 9.06, "b": 5.142, "c": 6.119, "beta": 118.12}, "sites": [["Sr", "4i", 0.2077, 0, 0.6862], ["Co", "2a", 0, 0, 0], ["B", "4i", 0.4407, 0, 0.2377], ["O", "4i", 0.2721, 0, 0.1599], ["O", "8j", 0.0285, 0.269, 0.2752]], "relaxed_in": "r²SCAN+U (U = 2.3 eV on Co)", "starting_structure": "a calculated one from the Open Quantum Materials Database"}, "ground_state": {"method": "r²SCAN+U", "program": "dft", "energy_above_hull_meV_per_atom": 0, "band_gap_eV": 3.54, "magnetic_order": "antiferromagnetic"}, "run_times": {"this_property": ["HSE06 single point with band energies (22 atoms, 24 k-points, bands at 2 k-points, spin-polarised): 6.1 min on 16 vCPUs (AMD EPYC)."]}}